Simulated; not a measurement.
{"formula": "CuSnIrS4", "space_group": "Imma", "property": "infrared spectrum", "method": {"name": "r²SCAN, from the harmonic vibrations at Γ and the Born charges", "program": "dft", "known_error": "In our tests of r²SCAN on 200 measured infrared and Raman lines of 41 crystals, half of the frequencies were within 1.6% and nine in ten within 7%, soft ones worst, but no intensity was compared with a measurement."}, "notes": ["By symmetry, the optical modes are 5Ag + 2B1g + 4B2g + 4B3g, seen in Raman spectra alone; 8B1u + 6B2u + 6B3u, seen in infrared spectra alone; and 4Au, seen in neither.", "Only a few kinds of bond are examined in naming a mode's motion, so it may also stretch others.", "The lines are at their harmonic, transverse frequencies. Stability away from Γ wasn't calculated. Intensities are areas, averaged over directions and for a mole of the formula as it's written. A relative one has the largest as 100, and is null where symmetry forbids the line. Brackets give the direction of the field that is absorbed. Only the main shares of the kinetic energy are given.", "The values leave out spin–orbit coupling.", "The remaining notes are on the crystal's structure and ground state.", "r²SCAN puts Cu's and Ag's filled d levels too high, so such a compound's gap is typically 0.6 to 1.1 eV too narrow, and can close."], "structure": {"cell": {"a": 7.199, "b": 7.225, "c": 10.12}, "sites": [["Cu", "4e", 0, 0.25, 0.6223], ["Sn", "4c", 0.25, 0.25, 0.25], ["Ir", "4a", 0, 0, 0], ["S", "8h", 0, 0.0011, 0.7647], ["S", "8i", 0.2207, 0.25, 0.0003]], "relaxed_in": "r²SCAN", "starting_structure": "a calculated one from the Alexandria database"}, "values": {"infrared_active_lines": 20, "strongest_line_cm-1": 267, "its_intensity_km_per_mol": 241, "total_intensity_km_per_mol": 829, "highest_polar_longitudinal_frequency_cm-1": 389, "lines": [{"frequency_cm-1": 80, "symmetry": "Au", "relative_intensity": null, "raman_active": false, "kinetic_energy": "Sn 75%"}, {"frequency_cm-1": 84, "symmetry": "B3u (∥ a)", "relative_intensity": 11, "raman_active": false, "kinetic_energy": "Sn 62%, Cu 16%"}, {"frequency_cm-1": 88, "symmetry": "B3u (∥ a)", "relative_intensity": 0, "raman_active": false, "kinetic_energy": "Cu 58%, Sn 26%"}, {"frequency_cm-1": 89, "symmetry": "B2g", "relative_intensity": null, "raman_active": true, "kinetic_energy": "Cu 98%"}, {"frequency_cm-1": 99, "symmetry": "B2u (∥ b)", "relative_intensity": 4, "raman_active": false, "kinetic_energy": "Ir 63%, Sn 19%, S 18%"}, {"frequency_cm-1": 103, "symmetry": "B1u (∥ c)", "relative_intensity": 0, "raman_active": false, "kinetic_energy": "Cu 70%"}, {"frequency_cm-1": 105, "symmetry": "Ag", "relative_intensity": null, "raman_active": true, "kinetic_energy": "Cu 97%"}, {"frequency_cm-1": 113, "symmetry": "B2u (∥ b)", "relative_intensity": 2, "raman_active": false, "kinetic_energy": "Cu 60%, Ir 30%"}, {"frequency_cm-1": 116, "symmetry": "B3g", "relative_intensity": null, "raman_active": true, "kinetic_energy": "Cu 95%"}, {"frequency_cm-1": 143, "symmetry": "Au", "relative_intensity": null, "raman_active": false, "kinetic_energy": "Ir 76%, Sn 16%"}, {"frequency_cm-1": 143, "symmetry": "B1u (∥ c)", "relative_intensity": 18, "raman_active": false, "kinetic_energy": "Sn 65%, Ir 26%"}, {"frequency_cm-1": 157, "symmetry": "B3u (∥ a)", "relative_intensity": 33, "raman_active": false, "kinetic_energy": "Sn 60%, Ir 18%"}, {"frequency_cm-1": 171, "symmetry": "B2u (∥ b)", "relative_intensity": 12, "raman_active": false, "kinetic_energy": "Sn 38%, Ir 26%, Cu 26%"}, {"frequency_cm-1": 172, "symmetry": "B1u (∥ c)", "relative_intensity": 5, "raman_active": false, "kinetic_energy": "Ir 46%, Sn 33%"}, {"frequency_cm-1": 215, "symmetry": "B1u (∥ c)", "relative_intensity": 33, "raman_active": false, "kinetic_energy": "Ir 52%, Sn 46%"}, {"frequency_cm-1": 234, "symmetry": "B1g", "relative_intensity": null, "raman_active": true, "kinetic_energy": "S 100%"}, {"frequency_cm-1": 266, "symmetry": "B2g", "relative_intensity": null, "raman_active": true, "kinetic_energy": "S 99%"}, {"frequency_cm-1": 267, "symmetry": "B3u (∥ a)", "relative_intensity": 100, "raman_active": false, "kinetic_energy": "S 81%, Sn 16%"}, {"frequency_cm-1": 282, "symmetry": "B3u (∥ a)", "relative_intensity": 8, "raman_active": false, "kinetic_energy": "S 80%, Ir 19%", "motion": "stretches Ir–S"}, {"frequency_cm-1": 288, "symmetry": "B2u (∥ b)", "relative_intensity": 7, "raman_active": false, "kinetic_energy": "S 76%, Ir 22%", "motion": "stretches Ir–S"}, {"frequency_cm-1": 290, "symmetry": "B2g", "relative_intensity": null, "raman_active": true, "kinetic_energy": "S 99%", "motion": "stretches Ir–S"}, {"frequency_cm-1": 290, "symmetry": "Au", "relative_intensity": null, "raman_active": false, "kinetic_energy": "S 87%", "motion": "stretches Ir–S"}, {"frequency_cm-1": 291, "symmetry": "B1u (∥ c)", "relative_intensity": 18, "raman_active": false, "kinetic_energy": "S 81%, Ir 16%", "motion": "stretches Ir–S"}, {"frequency_cm-1": 291, "symmetry": "Ag", "relative_intensity": null, "raman_active": true, "kinetic_energy": "S 97%", "motion": "stretches Cu–S"}, {"frequency_cm-1": 293, "symmetry": "B1g", "relative_intensity": null, "raman_active": true, "kinetic_energy": "S 100%", "motion": "stretches Ir–S"}, {"frequency_cm-1": 294, "symmetry": "B3g", "relative_intensity": null, "raman_active": true, "kinetic_energy": "S 96%", "motion": "stretches Cu–S"}, {"frequency_cm-1": 300, "symmetry": "B3g", "relative_intensity": null, "raman_active": true, "kinetic_energy": "S 99%", "motion": "stretches Ir–S"}, {"frequency_cm-1": 312, "symmetry": "Ag", "relative_intensity": null, "raman_active": true, "kinetic_energy": "S 100%", "motion": "stretches Ir–S"}, {"frequency_cm-1": 314, "symmetry": "B2u (∥ b)", "relative_intensity": 15, "raman_active": false, "kinetic_energy": "S 81%, Ir 19%", "motion": "stretches Ir–S"}, {"frequency_cm-1": 315, "symmetry": "B1u (∥ c)", "relative_intensity": 2, "raman_active": false, "kinetic_energy": "S 95%", "motion": "stretches Ir–S"}, {"frequency_cm-1": 323, "symmetry": "Au", "relative_intensity": null, "raman_active": false, "kinetic_energy": "S 93%"}, {"frequency_cm-1": 334, "symmetry": "B2g", "relative_intensity": null, "raman_active": true, "kinetic_energy": "S 100%"}, {"frequency_cm-1": 340, "symmetry": "B2u (∥ b)", "relative_intensity": 54, "raman_active": false, "kinetic_energy": "S 81%", "motion": "stretches Cu–S"}, {"frequency_cm-1": 346, "symmetry": "Ag", "relative_intensity": null, "raman_active": true, "kinetic_energy": "S 100%"}, {"frequency_cm-1": 350, "symmetry": "B1u (∥ c)", "relative_intensity": 7, "raman_active": false, "kinetic_energy": "S 85%"}, {"frequency_cm-1": 357, "symmetry": "B3u (∥ a)", "relative_intensity": 12, "raman_active": false, "kinetic_energy": "S 88%"}, {"frequency_cm-1": 360, "symmetry": "B3g", "relative_intensity": null, "raman_active": true, "kinetic_energy": "S 100%", "motion": "stretches Ir–S"}, {"frequency_cm-1": 383, "symmetry": "Ag", "relative_intensity": null, "raman_active": true, "kinetic_energy": "S 100%", "motion": "stretches Cu–S and Ir–S"}, {"frequency_cm-1": 388, "symmetry": "B1u (∥ c)", "relative_intensity": 3, "raman_active": false, "kinetic_energy": "S 92%"}]}, "ground_state": {"method": "r²SCAN", "program": "dft", "energy_above_hull_meV_per_atom": 0, "magnetic_order": "none"}, "notes_on_the_results": {"notes": ["The Born charges, as means over directions and each element's atoms, are 0.50 for Cu, 3.82 for Sn, −0.42 for Ir and −0.97 for S. A line's dipole needn't follow from the mean Born charges, since their principal values run from 2.41 to 5.65 for Sn, from −1.25 to 0.60 for Ir and from −1.64 to −0.38 for S."]}, "run_times": {"this_property": ["r²SCAN DFPT Γ-point phonons, permittivity and Born charges with their ground state (14 atoms, 108 k-points, further k-points of its own for the field's response): 59 s on 16 vCPUs (AMD EPYC)."]}}